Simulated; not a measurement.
{"formula": "Cu2PtGa", "space_group": "P2_1/m", "property": "optical response and colour of a metal", "method": {"name": "r²SCAN", "program": "dft", "known_error": "In our tests on 21 metals, its reflectance near 633 nm missed the measured one by 4 percentage points in the median, but by 19 to 28 in copper, TiN and AuAl₂, and in an earlier test by 38 in VN."}, "notes": ["The spectrum is that of independent particles, without local fields or spin–orbit coupling. The free electrons' damping isn't calculated, but taken as 0.1 eV. The transitions between bands are smeared by 0.1 eV, and their lifetimes, which would smooth peaks and dips, are left out.", "A reflectance is a flat surface's at normal incidence, and the colour is that of its mirror reflection in daylight. They and ε are means over polarisations. The film is free-standing and has that mean ε, and the sunlight is AM1.5G. The sphere is far smaller than the wavelength, and a value for a range is a mean over photon energy.", "r²SCAN puts the filled d bands of Cu too high, so any transitions from them begin too low, in a true metal by some tenths of an eV.", "The lowest plasmon is taken as the first energy at which ε₁ rises through zero with an ε₂ under 2, or under 5 if that zero is sharp. The strongest peak of energy loss can lie far higher. Over 8 eV ε₁ often grazes zero, so the plasmon can be many eV wide, and another zero could have counted. Its energy hasn't been tested against measurement."], "caution": "The crystal's structure or ground state is in some doubt; see the notes after the results.", "structure": {"cell": {"a": 5.152, "b": 3.934, "c": 5.259, "beta": 94.8}, "sites": [["Cu", "2e", 0.1052, 0.25, 0.1216], ["Cu", "2e", 0.6082, 0.25, 0.096], ["Pt", "2e", 0.1771, 0.25, 0.6339], ["Ga", "2e", 0.671, 0.25, 0.6319]], "relaxed_in": "r²SCAN", "starting_structure": "a calculated one from the Alexandria database"}, "values": {"unscreened_plasma_energy_of_free_electrons_eV": 5.39, "least_unscreened_plasma_energy_over_polarisations_eV": 4.39, "polarisation_of_plasmon_and_onset": "in the direction in which the crystal conducts best", "lowest_plasmon_eV": 16.5, "interband_onset_eV": null, "reflectance_percent": {"450 nm": 51, "550 nm": 59, "633 nm": 62, "650 nm": 63}, "permittivity_at_633_nm": {"ε1": -6.8, "ε2": 17}, "interband_ε2": {"0.5 eV": 71, "0.75 eV": 44, "1 eV": 40, "1.25 eV": 34, "1.5 eV": 27, "2 eV": 17, "3 eV": 12, "5 eV": 7.2}, "plasmonic_quality_−ε1/ε2_at_633_nm": 0.39, "colour_CIELAB": {"L*": 81, "a*": 0, "b*": 7, "C*": 7}, "sunlight_absorbed_by_an_opaque_piece_percent": 35, "daylight_through_a_10_nm_film_percent": 27, "width_of_hyperbolic_range_eV": 0.0, "absorption_of_a_small_sphere_in_water_um2_per_um3": {"400 to 700 nm": 19, "700 to 1350 nm": 4.2}, "mean_interband_ε2_from_800_to_2500_nm": 41}, "ground_state": {"method": "r²SCAN", "program": "dft", "energy_above_hull_meV_per_atom": 40, "magnetic_order": "none"}, "notes_on_the_results": {"notes": ["The free electrons' plasma energy is 5.39 eV (6.1 at 20° from a, 5.6 along b and 4.4 at 25° from c). The plasmon is given for light polarised in the direction in which the crystal conducts best. With the transitions between bands, the lowest plasmon lies at 16.50 eV, where that polarisation's ε₁ rises through zero and ε₂, with the free electrons' part, is 1.2.", "For light polarised in the direction in which the crystal conducts best, the ε₂ of the transitions between bands is already over 1 at 0.3 eV, the lowest energy that is looked at, so no onset is given. A clear window, in which it stays under 1 just above the plasmon, is looked for only where the plasmon lies under 5 eV.", "At 633 nm, by axis, ε is −14 + 14i at 37° from a, −4.3 + 16i along b and −1.9 + 22i at 42° from c. Depending on the polarisation, the reflectance runs from 56 to 72%, a contrast of 16 points.", "The absorption of a small sphere of it in water has no strong, clear peak between 0.5 and 5 eV, but rises to 61 μm² per μm³ by 5 eV. The sphere's plasmon needs ε₁ near −3.5 and a small ε₂.", "From 4.49 eV to 5.77 eV, ε₁ is negative for one polarisation and positive for another, and that is the widest of several such stretches. But to count as hyperbolic it has to be larger in size than ε₂ in both, and no such range is 0.05 eV wide. Within that stretch it comes nearest at 5.04 eV, where ε is −0.77 + 6.7i along a and 0.56 + 7.2i along b.", "The remaining notes are on the crystal's structure and ground state.", "Another structure of this formula, one from Alexandria in space group I-4m2, lies 26 meV per atom below the crystal."]}, "run_times": {"this_property": ["r²SCAN single point with independent-particle optics (8 atoms, 540 k-points, 270-point k-mesh for the optics, 115 bands, k·p interpolation between the k-points): 99 s on 4 vCPUs (Intel Xeon)."]}}